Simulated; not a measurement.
{"formula": "Yb2GeSe4", "space_group": "P2_1/m", "property": "plasma frequency and Fermi velocity", "method": {"name": "r²SCAN+rVV10", "program": "The DFT code and BoltzTraP2 26.3.1", "known_error": "In our tests on 28 metals, its plasma frequencies missed the measured ones by 13% in the median and were mostly too high, most of all in the magnets Fe and FeSn, at 1.7 and 2.6 times the measured."}, "notes": ["BoltzTraP2 interpolated the bands from 473 irreducible k-points. The sums over the Fermi surface are at 300 K, without spin–orbit coupling. The plasma frequency is Drude's, unscreened. All electrons are taken to have one mean free path λ, which isn't calculated. Correlations that make electrons heavier are left out.", "r²SCAN+rVV10 puts ytterbium's filled 4f states too high, so the real crystal may be a semiconductor, with no Fermi surface.", "These are the figures of the magnetic order that is given, and can change much with that order.", "The remaining notes are on the crystal's structure and ground state.", "A real form can lie above another if it is made at high pressure or temperature. DFT can also misrank two forms, as r²SCAN puts rutile above anatase, and hcp Co above bcc.", "r²SCAN binds trivalent Yb too weakly, by about 0.6 eV for each Yb atom beyond its usual error, and divalent YbCl₂ by 0.4, in our tests against measurement."], "caution": "The crystal's structure or ground state is in some doubt; see the notes after the results.", "structure": {"cell": {"a": 6.727, "b": 6.869, "c": 7.846, "beta": 106.76}, "sites": [["Yb", "2e", 0.2403, 0.25, 0.0635], ["Yb", "2e", 0.2203, 0.25, 0.5512], ["Ge", "2e", 0.7483, 0.25, 0.1854], ["Se", "2e", 0.5725, 0.25, 0.4076], ["Se", "2e", 0.5642, 0.25, 0.8768], ["Se", "4f", -0.0028, 0.5062, 0.246]], "relaxed_in": "r²SCAN+rVV10", "starting_structure": "a calculated one from the Materials Project"}, "values": {"plasma_frequency_eV": 0.84, "rms_fermi_velocity_1e5_m_per_s": 1.07, "resistivity_times_mean_free_path_1e-16_ohm_m2": 136, "lowest_plasma_frequency_eV": 0.42, "highest_plasma_frequency_eV": 1.24, "resistivity_times_mean_free_path_along_best_axis_1e-16_ohm_m2": 73.0, "resistivity_times_mean_free_path_along_worst_axis_1e-16_ohm_m2": 440, "spin_polarisation_of_current_percent": 29}, "ground_state": {"method": "r²SCAN+rVV10", "program": "dft", "energy_above_hull_meV_per_atom": 135, "magnetic_order": "ferromagnetic", "kind_of_order_is_decided_in_this_method": false}, "notes_on_the_results": {"notes": ["The plasma frequency is 1.24 eV along c, 0.64 along b and 0.42 normal to the bc plane, with a root mean square of 0.84.", "The resistivity times λ is 73.0 × 10⁻¹⁶ Ω m² along c, 166 along b and 440 normal to the bc plane, with a harmonic mean of 136.", "The mean plasma frequency is 0.68 eV for the majority spin and 0.50 eV for the minority spin, which add in squares. In these sums the two spins have 0.18 and 0.41 states per eV and atom, with root-mean-square velocities of 1.56 and 0.76 × 10⁵ m/s. With one relaxation time, the current's spin polarisation is 29%, in favour of the majority spin.", "The remaining notes are on the crystal's structure and ground state.", "Another structure of this formula, one built by analogy with a form of Sr₂GeSe₄, in space group Ama2, lies 45 meV per atom below the crystal.", "The magnetic order is undecided, since no order with opposed spins was tried. DFT often gives a metal weak moments that the real one lacks, so this one's may not be real.", "r²SCAN puts ytterbium's filled 4f states too high, which often closes a gap, and then makes its magnetic order unreliable. In that functional the crystal's electrons nearly fill whole bands, so the real one may well be a semiconductor.", "Its moment on Yb probably comes from its 4f states lying too high, since divalent Yb has none."]}, "run_times": {"this_property": ["r²SCAN+rVV10 single point with band energies, 6 runs (14 atoms, 280 k-points, spin-polarised): from 5.0 min (bands at 66 k-points) to 7.5 min (bands at 320 k-points) on 16 vCPUs (AMD EPYC), summing to 37 min.", "BoltzTraP2, band interpolation and Boltzmann transport, 3 runs (14 atoms): from 12 s (60 bands, 66 irreducible k-points) to 16 s (62 bands, 473 irreducible k-points) on 4 vCPUs (AMD EPYC), summing to 40 s.", "Together these used 9.8 vCPU-hours."]}}